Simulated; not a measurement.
{"formula": "KHgF2", "space_group": "Pm", "property": "effective masses", "method": {"name": "r²SCAN without spin–orbit coupling or phonons, as the bare bands' conductivity masses, averaged over each edge's carriers at 300 K", "program": "The DFT code and BoltzTraP2 26.3.1", "known_error": "In our tests against HSE06 with spin–orbit coupling, r²SCAN's mean masses were 8% off for the electrons of 12 semiconductors and 13% off for the holes of nine, which were mostly too light."}, "notes": ["A carrier's mass is the harmonic mean over directions.", "The distance to the next band is the least at one k-point, among the states within 0.1 eV of the edge.", "Values are capped at 50 mₑ. A heavier mass is only rough, and the interpolation's noise can make it far too light.", "Coordinates of k are in the reciprocal axes of the conventional cell.", "The remaining notes are on the crystal's structure and ground state.", "The gap of a halide in r²SCAN is typically 25 to 35% too narrow, by our tests."], "structure": {"cell": {"a": 6.757, "b": 3.667, "c": 7.584, "beta": 102.83}, "sites": [["K", "1a", 0, 0, 0], ["K", "1b", 0.4332, 0.5, 0.8454], ["Hg", "1a", -0.0016, 0, 0.5268], ["Hg", "1a", 0.6656, 0, 0.2917], ["F", "1a", 0.3194, 0, 0.6113], ["F", "1a", 0.3893, 0, 0.0954], ["F", "1b", 0.03, 0.5, 0.7593], ["F", "1b", 0.7673, 0.5, 0.0871]], "relaxed_in": "r²SCAN", "starting_structure": "a calculated one from the Alexandria database"}, "values": {"electron_mass_mₑ": 1.2, "electron_masses_by_direction_mₑ": {"at 5° from the normal to the bc plane": 0.75, "along b": 1.2, "at 5° from c": 2.2}, "electron_density_of_states_mass_mₑ": 1.2, "effective_density_of_conduction_states_at_300_K_per_cm3": 3.3e+19, "conduction_bottom_at": "zone-boundary point k = (0.5, 0, 0)", "distance_to_the_next_conduction_band_eV": 1.85, "hole_mass_mₑ": 2.7, "hole_masses_by_direction_mₑ": {"along b": 0.91, "at 5° from the normal to the bc plane": "over 50", "at 5° from c": "over 50"}, "hole_density_of_states_mass_mₑ": 7.0, "effective_density_of_valence_states_at_300_K_per_cm3": 4.6e+20, "valence_top_at": "zone-boundary point k = (0.5, 0.5, −0.5)", "distance_to_the_next_valence_band_eV": 1.18}, "ground_state": {"method": "r²SCAN", "program": "dft", "energy_above_hull_meV_per_atom": 63, "magnetic_order": "none"}, "notes_on_the_results": {"notes": ["Holes, whose edge lies at the zone-boundary point k = (0.5, 0.5, −0.5): 0.91 mₑ along b, 54 at 5° from the normal to the bc plane and 210 at 5° from c, with a harmonic mean of 2.66. Their density-of-states mass, with all bands and valleys, is 6.96 mₑ. At the edge's own wavevector, the next band lies 1.31 eV lower. Among the states within 0.1 eV of the edge, that vertical distance falls to about 1.18 eV."]}, "run_times": {"this_property": ["r²SCAN single point with band energies (8 atoms, 48 k-points, bands at 88 k-points): 34 s on 4 vCPUs (Intel Xeon).", "r²SCAN single point with band energies, 4 runs (8 atoms, 48 k-points): from 13 s (bands at 255 k-points) to 20 s (bands at 320 k-points) on 16 vCPUs (Intel Xeon), summing to 68 s.", "BoltzTraP2, band interpolation and Boltzmann transport (8 atoms, 2 bands, 599 irreducible k-points): 4 s on 4 vCPUs (AMD EPYC).", "Together these used 21 vCPU-minutes."]}}